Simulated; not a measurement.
{"formula": "Tl2CdGeO4", "space_group": "Pmn2_1", "property": "spin–orbit splittings at the band edges", "method": {"name": "r²SCAN with spin–orbit coupling", "program": "dft", "known_error": "In our tests on 11 semiconductors with no atom heavier than tellurium, r²SCAN's split-off energies were typically 5% under the measured ones (in Carrier and Wei, arXiv:cond-mat/0403409), while its gaps are usually too narrow, and its spin splittings have had only one test against measurement (Sakano et al., arXiv:1205.3005)."}, "notes": ["The bands, and so the gap, were made self-consistent with spin–orbit coupling, with no atom moved.", "Coordinates of k are in the reciprocal axes of the conventional cell.", "The remaining notes are on the crystal's structure and ground state.", "The gap of an oxide of Zn, Cd, In or tetravalent Sn in r²SCAN+rVV10 is often half the real one."], "values": {"r²SCAN_gap_without_the_coupling_eV": 1.58, "r²SCAN_gap_with_the_coupling_eV": 1.5, "valence_top_at": "zone-boundary point k = (0, 0.5, 0)", "conduction_bottom_at": "near k = (0, 0.5, 0.31)", "valence_spin_splitting_meV": 0, "valence_spin_splitting_coefficient_α_eV_Å": 0.14, "conduction_spin_splitting_meV": 0}, "structure": {"cell": {"a": 6.787, "b": 8.011, "c": 5.357}, "sites": [["Tl", "4b", 0.2485, 0.1626, 0], ["Cd", "2a", 0, 0.3836, 0.4784], ["Ge", "2a", 0, 0.6156, 0.9773], ["O", "2a", 0, 0.4016, 0.0642], ["O", "2a", 0, 0.632, 0.6476], ["O", "4b", 0.2138, 0.7142, 0.0885]], "relaxed_in": "r²SCAN+rVV10", "starting_structure": "a calculated one from the Alexandria database"}, "ground_state": {"method": "r²SCAN+rVV10", "program": "dft", "energy_above_hull_meV_per_atom": 20, "magnetic_order": "none"}, "notes_on_the_results": {"notes": ["Without the coupling, neither edge is a threefold level that lies clear of the other bands, so no split-off energy is given.", "Spins at the valence edge: the band's two branches lie within 1 meV of each other. Near the zone-boundary point k = (0, 0.5, 0) they part by 2αk, with a linear coefficient α of 0.14 eV Å along [1 0 0] and next to nothing across it. The spins keep mostly to one axis, along [0 1 0]. Their component along it makes up 100% of their squared length, with each direction of k weighted by its splitting squared. Rashba's pattern makes up 46% of the spins' squared length, with the same weights.", "Spins at the conduction edge: the band's two branches lie within 1 meV of each other. The edge is a valley away from the k-points at which time reversal makes them meet, so it has no linear coefficient. Of such points the band comes nearest to the edge at the zone-boundary point k = (0, 0.5, 0), 99 meV higher, near which its branches part by 2αk, with α of 0.15 eV Å along [1 0 0], 0.05 along [0 1 0], and next to nothing at right angles to both."]}, "run_times": {"this_property": ["r²SCAN single point, 2 runs (16 atoms): 23 s (36 k-points) and 59 s (144 k-points) on 4 vCPUs (Intel Xeon).", "r²SCAN single point with band energies (16 atoms, 36 k-points, bands at 74 k-points): 20 s on 16 vCPUs (Intel Xeon).", "r²SCAN single point with band energies, 2 runs (16 atoms, 36 k-points): 24 s (bands at 7 k-points) and 38 s (bands at 28 k-points) on 4 vCPUs (Intel Xeon).", "r²SCAN+SOC single point with band energies (16 atoms, 36 k-points, with a search for the band edges over many further k-points): 81 s on 16 vCPUs (Intel Xeon).", "Together these used 37 vCPU-minutes."]}}